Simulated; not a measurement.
{"molecule": "MnH(CO)5", "what": "How pentacarbonylhydridomanganese ionises, takes up an electron and breaks into ions, in the gas", "formula": "C5HMnO5", "ligands": {"CO": "carbonyl"}, "about": "Each species is calculated as one molecule in vacuum, in its lowest form found. Molecules are chosen to fill series, and some have never been made.", "series": ["The ions of Mn(CO)5X, in the gas", "The ions of MnH(CO)ₙ, in the gas", "Ions by the loss of X from Mn(CO)5X, in the gas", "Ions by the loss of H from MnH(CO)ₙ, in the gas", "Ions by the loss of CO from Mn(CO)5X, in the gas", "Ions by the loss of CO from MnH(CO)ₙ, in the gas"], "method": {"program": "PySCF 2.15.1, with density fitting. Our own code converges most of its orbitals, by direct minimisation, moves the atoms, and does some of its sums in a faster order.", "structures": "Relaxed in ωB97X-D3(BJ) and def2-TZVP (def2-SVP on C and H past 12 atoms), with core potentials beyond Kr, and with diffuse s and p functions for an anion. Differences of its forces gave the harmonic vibrations. Hirshfeld's charges and spins rest on spherical, spin-restricted Hartree–Fock atoms in their ground configurations, with fractional fillings.", "search": "A neutral's shapes, conformers and spins were searched with the learned potential OrbMol-v2, and then with DFT. Each ion was relaxed in its likely spins, first in def2-SVP, from the neutral's structure, from forms that the potential proposed and, with up to 8 atoms, from stretched and bent ones. It's the lowest form that any start reached, even if its bonds changed. Other isomers weren't searched for, and may lie lower. A second search for MnH(CO)5⁻ started with a neutral ligand pulled off.", "energies": "Differences of single points on those structures, with all electrons and scalar relativity (X2C), in x2c-TZVPPall with diffuse s, p and d functions (on H, x2c-TZVPall with a diffuse s). Each electronic state is the lowest found in ωB97X-D3(BJ), and the other methods start from it. Open shells are unrestricted, and so is a singlet where that was found to lower it. The main method is ωB97M-V, whose VV10 term is added after convergence, and B2GP-PLYP is a double hybrid. Each species has the spin that is lowest in ωB97M-V, unless all three other functionals put another lower. PBE0, and r²SCAN more so, tend to spread a hole or an extra electron too widely, which makes such ions too stable. An anion counts only if it holds its electron, in ωB97M-V and at its own structure, since the energy of one that doesn't depends on the basis.", "shared_terms": "Every method's value includes the same spin–orbit shift, from two-component X2C with Boettger's screening, in a split-valence basis, with 30% exact and 70% non-collinear Slater exchange, whose spin part is scaled where a transition metal's spin would otherwise change. In tests that scaling itself lowered a state by up to 0.14 eV (2% of an ionisation energy), and which states had it isn't recorded. The shift can also miss much of a degenerate level's lowering, which matters most in small radicals of heavy metals. Adiabatic values and thresholds are for 0 K, with the same unscaled zero-point energies. Vertical ones have none. An affinity is positive where the anion lies below the neutral.", "neutrals_whose_search_was_refined_in_PBE0-D3(BJ)_in_dft": ["MnH(CO)5", "Mn(CO)5", "MnH(CO)4", "CO"]}, "checks_against_measurements": ["On 24 measured vertical ionisation energies of transition metals' compounds (d⁰ and d¹⁰ halides and oxides, metallocenes and two carbonyls), ωB97M-V is off by a mean of 0.22 eV (2.3%), which passes the limit of 5% that was set beforehand, as do its trends. It had no case like this one, so this counts as unchecked.", "On 23 measured adiabatic ionisation energies of transition metals' compounds (small oxides, carbonyls, Cp compounds and three monofluorides), ωB97M-V is off by a mean of 0.22 eV (2.9%), which passes the limit of 5% that was set beforehand, as do its trends. It had no case like this one, so this counts as unchecked.", "On 36 measured adiabatic electron affinities of transition metals' compounds (mostly oxides and carbonyls, with only two halides), ωB97M-V is off by a mean of 0.20 eV (9.8%), which passes the limit of 12% that was set beforehand, as do its trends. It had no case like this one, so this counts as unchecked.", "On 14 measured vertical detachment energies (two thirds of them of metal halides' closed-shell anions), ωB97M-V is off by a mean of 0.13 eV (2.7%), but that is too few to judge. It gave no value for 1 more. Its mean signed error is -2.0%, and its largest is 0.22 eV. Its differences between related molecules are 17% off, and 5 of the 5 that are clearly not zero have the right sign. The other methods' mean errors are PBE0-D3(BJ) 11.1% on 14, r²SCAN-D4 15.0% on 14, B2GP-PLYP-D3(BJ) 5.4% on 14, CCSD(T) 1.2% on 14.", "On 16 measured thresholds of dissociative ionisation (of halomethanes, three hydrides and three carbonyls), ωB97M-V is off by a mean of 0.25 eV (2.1%), which passes the limit of 3% that was set beforehand, as do its trends. It had no case like this one, so this counts as unchecked.", "Vertical affinities and the other thresholds have no check of their own."], "check_of_the_search": "120 of these molecules, of up to 25 atoms, were drawn at random and calculated again from other starts, with twice the search. Of 63 main-group ones, 59 kept their ionisation energies and adiabatic affinity within 0.05 eV (about 0.5% of an ionisation energy), and in 1 a value changed by over 0.2 eV or only one search found the ion. Of 57 with a transition metal, 54 kept their ionisation energies and adiabatic affinity within 0.05 eV (about 0.5% of an ionisation energy), and in none a value changed by over 0.2 eV or only one search found the ion.", "check_in_a_second_code": "Psi4 1.11 repeated ωB97M-V's single points for 56 small molecules drawn at random, from its own first guess and with no search for the electronic state. Of 99 adiabatic ionisation energies and affinities, 88 agree within 0.02 eV (about 0.2% of an ionisation energy, or 1% of an affinity), and 9 differ by over 0.1 eV. In 8 of those Psi4's total energies are the higher, as they would be if it stopped in a higher state. The median difference is 0.3 meV. ", "doubts": ["Some of these results are doubtful; see the notes after them."], "ionisation": {"vertical_ionisation_energy": {"eV": {"ωB97M-V": 8.67, "PBE0-D3(BJ)": 8.87, "r²SCAN-D4": 9.12, "B2GP-PLYP-D3(BJ)": 9.77}, "agreement": "They agree on its sign, and span 1.10 eV (13% of ωB97M-V's).", "of_which_eV": {"spin–orbit": 0.0}}, "adiabatic_ionisation_energy": {"eV": {"ωB97M-V": 8.15, "PBE0-D3(BJ)": 8.52, "r²SCAN-D4": 8.87, "B2GP-PLYP-D3(BJ)": 9.61}, "agreement": "They agree on its sign, and span 1.46 eV (18% of ωB97M-V's).", "of_which_eV": {"zero-point": -0.06, "spin–orbit": 0.0}}, "the_ion's_relaxation_from_the_neutral's_structure_in_ωB97M-V_eV": -0.47, "the_orbital_that_is_emptied_in_ωB97M-V": {"percent_on": {"Mn 3d": 75, "O 2p": 14, "C 2p": 10}, "rms_radius_Å": 1.4, "without_that_electron_it_is_a": "doublet"}}, "attachment": {"adiabatic_electron_affinity": {"eV": {"ωB97M-V": 0.24, "PBE0-D3(BJ)": 0.53, "r²SCAN-D4": 0.72, "B2GP-PLYP-D3(BJ)": 0.63}, "agreement": "They agree on its sign, and span 0.48 eV (200% of ωB97M-V's).", "of_which_eV": {"zero-point": 0.08, "spin–orbit": 0.0}}, "anion's_vertical_detachment_energy": {"eV": {"ωB97M-V": 1.69, "PBE0-D3(BJ)": 2.07, "r²SCAN-D4": 2.25, "B2GP-PLYP-D3(BJ)": 2.3}, "agreement": "They agree on its sign, and span 0.61 eV (36% of ωB97M-V's).", "of_which_eV": {"spin–orbit": 0.0}}, "the_extra_electron's_orbital_in_the_relaxed_anion_in_ωB97M-V": {"percent_on": {"C 2p": 42, "Mn 3d": 24, "O 2p": 22, "C 2s": 7, "beyond the free atoms' filled and partly filled shells": 5}, "rms_radius_Å": 2.0, "without_that_electron_it_is_a": "singlet"}, "notes": ["At the neutral's structure, MnH(CO)5⁻ isn't bound in these calculations, so no vertical affinity is given."]}, "breaking": {"a_threshold_is": "The least energy that an electron has to bring, for two parts at rest in their lowest forms. An ion can appear later than that, since no barrier or rate of breaking is calculated, and attachment happens only at the molecule's resonances, which aren't calculated either. A negative threshold means that the step gives out energy. To break a bond into neutrals or an ion pair, an electron usually has to excite the molecule first, which can take several eV more than the energy given. Only the breaks that are listed were calculated, and another, such as one within a ligand or the loss of H2 or HX, may need less.", "breaks": [{"parts": [{"species": "Mn(CO)5", "name": "pentacarbonylmanganese", "spins": {"Mn(CO)5": "doublet", "Mn(CO)5⁺": "singlet", "Mn(CO)5⁻": "singlet"}, "in_ωB97M-V_eV": {"adiabatic ionisation energy": 7.08, "adiabatic electron affinity": 2.24}}, {"species": "H", "name": "hydrogen atom", "spins": {"H": "doublet", "H⁺": "singlet", "H⁻": "singlet"}, "in_ωB97M-V_eV": {"adiabatic ionisation energy": 13.45, "adiabatic electron affinity": 0.76}}], "thresholds": [{"bond dissociation energy at 0 K": "MnH(CO)5 → Mn(CO)5 + H", "eV": {"ωB97M-V": 2.88, "PBE0-D3(BJ)": 2.67, "r²SCAN-D4": 2.74, "B2GP-PLYP-D3(BJ)": 2.54}, "agreement": "They agree on its sign, and span 0.34 eV (12% of ωB97M-V's).", "of_which_eV": {"zero-point": -0.23, "spin–orbit": 0.0}}, {"dissociative ionisation": "e⁻ + MnH(CO)5 → Mn(CO)5⁺ + H + 2 e⁻", "eV": {"ωB97M-V": 9.96, "PBE0-D3(BJ)": 10.25, "r²SCAN-D4": 10.65, "B2GP-PLYP-D3(BJ)": 11.03}, "agreement": "They agree on its sign, and span 1.07 eV (11% of ωB97M-V's).", "of_which_eV": {"zero-point": -0.23, "spin–orbit": 0.0}, "dissociation_energy_of_MnH(CO)5⁺_into_these_in_ωB97M-V_eV": 1.81}, {"dissociative ionisation": "e⁻ + MnH(CO)5 → Mn(CO)5 + H⁺ + 2 e⁻", "eV": {"ωB97M-V": 16.33, "PBE0-D3(BJ)": 16.3, "r²SCAN-D4": 16.35, "B2GP-PLYP-D3(BJ)": 16.12}, "agreement": "They agree on its sign, and span 0.23 eV (1% of ωB97M-V's).", "of_which_eV": {"zero-point": -0.23, "spin–orbit": 0.0}, "dissociation_energy_of_MnH(CO)5⁺_into_these_in_ωB97M-V_eV": 8.18}, {"dissociative attachment": "e⁻ + MnH(CO)5 → Mn(CO)5⁻ + H", "eV": {"ωB97M-V": 0.65, "PBE0-D3(BJ)": 0.16, "r²SCAN-D4": -0.02, "B2GP-PLYP-D3(BJ)": -1.13}, "agreement": "They disagree on its sign, and span 1.78 eV (274% of ωB97M-V's).", "of_which_eV": {"zero-point": -0.23, "spin–orbit": 0.0}, "dissociation_energy_of_MnH(CO)5⁻_into_these_in_ωB97M-V_eV": 0.89}, {"dissociative attachment": "e⁻ + MnH(CO)5 → Mn(CO)5 + H⁻", "eV": {"ωB97M-V": 2.12, "PBE0-D3(BJ)": 2.08, "r²SCAN-D4": 2.06, "B2GP-PLYP-D3(BJ)": 2.03}, "agreement": "They agree on its sign, and span 0.09 eV (4% of ωB97M-V's).", "of_which_eV": {"zero-point": -0.23, "spin–orbit": 0.0}, "dissociation_energy_of_MnH(CO)5⁻_into_these_in_ωB97M-V_eV": 2.36}, {"ion pair": "e⁻ + MnH(CO)5 → Mn(CO)5⁺ + H⁻ + e⁻", "eV": {"ωB97M-V": 9.2, "PBE0-D3(BJ)": 9.66, "r²SCAN-D4": 9.98, "B2GP-PLYP-D3(BJ)": 10.52}, "agreement": "They agree on its sign, and span 1.32 eV (14% of ωB97M-V's).", "of_which_eV": {"zero-point": -0.23, "spin–orbit": 0.0}}]}, {"parts": [{"species": "MnH(CO)4", "name": "tetracarbonylhydridomanganese", "spins": {"MnH(CO)4": "singlet", "MnH(CO)4⁺": "quartet", "MnH(CO)4⁻": "doublet"}, "in_ωB97M-V_eV": {"adiabatic ionisation energy": 7.67, "adiabatic electron affinity": 1.95}}, {"species": "CO", "name": "carbon monoxide", "spins": {"CO": "singlet", "CO⁺": "doublet"}, "in_ωB97M-V_eV": {"adiabatic ionisation energy": 14.21}, "notes": ["No form of CO⁻ was found that holds its electron and lies less than 1 eV above CO, in ωB97X-D3(BJ) and without zero-point energy."]}], "thresholds": [{"bond dissociation energy at 0 K": "MnH(CO)5 → MnH(CO)4 + CO", "eV": {"ωB97M-V": 1.71, "PBE0-D3(BJ)": 1.94, "r²SCAN-D4": 2.08, "B2GP-PLYP-D3(BJ)": 2.29}, "agreement": "They agree on its sign, and span 0.58 eV (34% of ωB97M-V's).", "of_which_eV": {"zero-point": -0.12, "spin–orbit": 0.0}}, {"dissociative ionisation": "e⁻ + MnH(CO)5 → MnH(CO)4⁺ + CO + 2 e⁻", "eV": {"ωB97M-V": 9.37, "PBE0-D3(BJ)": 10.0, "r²SCAN-D4": 10.92, "B2GP-PLYP-D3(BJ)": 11.38}, "agreement": "They agree on its sign, and span 2.01 eV (21% of ωB97M-V's).", "of_which_eV": {"zero-point": -0.23, "spin–orbit": 0.0}, "dissociation_energy_of_MnH(CO)5⁺_into_these_in_ωB97M-V_eV": 1.22}, {"dissociative ionisation": "e⁻ + MnH(CO)5 → MnH(CO)4 + CO⁺ + 2 e⁻", "eV": {"ωB97M-V": 15.92, "PBE0-D3(BJ)": 15.92, "r²SCAN-D4": 15.92, "B2GP-PLYP-D3(BJ)": 16.32}, "agreement": "They agree on its sign, and span 0.40 eV (3% of ωB97M-V's).", "of_which_eV": {"zero-point": -0.12, "spin–orbit": 0.0}, "dissociation_energy_of_MnH(CO)5⁺_into_these_in_ωB97M-V_eV": 7.77}, {"dissociative attachment": "e⁻ + MnH(CO)5 → MnH(CO)4⁻ + CO", "eV": {"ωB97M-V": -0.25, "PBE0-D3(BJ)": -0.36, "r²SCAN-D4": -0.47, "B2GP-PLYP-D3(BJ)": -0.59}, "agreement": "They agree on its sign, and span 0.34 eV (136% of ωB97M-V's).", "of_which_eV": {"zero-point": -0.17, "spin–orbit": 0.0}, "dissociation_energy_of_MnH(CO)5⁻_into_these_in_ωB97M-V_eV": 0.0}, {"ion pair": "e⁻ + MnH(CO)5 → MnH(CO)4⁻ + CO⁺ + e⁻", "eV": {"ωB97M-V": 13.97, "PBE0-D3(BJ)": 13.61, "r²SCAN-D4": 13.36, "B2GP-PLYP-D3(BJ)": 13.44}, "agreement": "They agree on its sign, and span 0.61 eV (4% of ωB97M-V's).", "of_which_eV": {"zero-point": -0.16, "spin–orbit": 0.0}}]}], "notes": ["In ωB97M-V the lowest dissociative ionisation here is e⁻ + MnH(CO)5 → MnH(CO)4⁺ + CO + 2 e⁻, at 9.37 eV. Another is lower in r²SCAN-D4 and B2GP-PLYP-D3(BJ).", "In ωB97M-V the lowest dissociative attachment here is e⁻ + MnH(CO)5 → MnH(CO)4⁻ + CO, at -0.25 eV. Another is lower in B2GP-PLYP-D3(BJ)."]}, "structures": [{"species": "MnH(CO)5", "spin": "singlet", "in_ωB97X-D3(BJ)": {"parts": [{"part": "Mn", "count": 1, "Hirshfeld_charge_e": -0.08}, {"part": "H", "count": 1, "distances_Å": {"Mn–H": 1.567}, "Hirshfeld_charge_e": -0.05}, {"part": "CO", "count": 4, "distances_Å": {"Mn–C": 1.85}, "Hirshfeld_charge_e": 0.03}, {"part": "CO", "count": 1, "distances_Å": {"Mn–C": 1.843}, "Hirshfeld_charge_e": 0.0}], "angles_degrees": {"C–Mn–C": [89, 97, 166], "C–Mn–H": [83, 180]}, "zero_point_energy_eV": 1.392, "atoms_Å": "Mn 0.000 0.000 0.000; H -0.333 0.605 -1.407; C -0.262 1.744 0.561; O -0.436 2.829 0.844; C -1.830 -0.267 0.070; O -2.956 -0.409 0.060; C 1.736 0.441 -0.468; O 2.778 0.732 -0.808; C 0.163 -1.570 -0.966; O 0.249 -2.501 -1.609; C 0.392 -0.713 1.654; O 0.631 -1.151 2.676"}}, {"species": "MnH(CO)5⁺", "spin": "doublet", "⟨S²⟩_in_ωB97M-V": 0.76, "spins_relaxed": ["doublet", "sextet"], "starts_relaxed": {"by the learned potential": 36, "by DFT": 3}, "in_ωB97X-D3(BJ)": {"parts": [{"part": "Mn", "count": 1, "Hirshfeld_charge_e": 0.07, "Hirshfeld_spin": 0.93}, {"part": "H", "count": 1, "distances_Å": {"Mn–H": 1.546}, "Hirshfeld_charge_e": 0.0, "Hirshfeld_spin": -0.01}, {"part": "CO", "count": 2, "distances_Å": {"Mn–C": 1.935}, "Hirshfeld_charge_e": 0.2, "Hirshfeld_spin": 0.04}, {"part": "CO", "count": 2, "distances_Å": {"Mn–C": 1.91}, "Hirshfeld_charge_e": 0.15, "Hirshfeld_spin": -0.02}, {"part": "CO", "count": 1, "distances_Å": {"Mn–C": 2.012}, "Hirshfeld_charge_e": 0.22, "Hirshfeld_spin": 0.05}], "angles_degrees": {"C–Mn–C": [89, 94, 105, 149, 172], "C–Mn–H": [75, 86, 180]}, "zero_point_energy_eV": 1.334, "atoms_Å": "Mn 0.000 0.000 0.000; H -0.327 0.604 -1.385; C -0.322 1.880 0.322; O -0.520 2.978 0.433; C -1.877 -0.315 0.159; O -2.987 -0.479 0.210; C 1.822 0.417 -0.394; O 2.878 0.680 -0.670; C 0.110 -1.481 -1.241; O 0.158 -2.289 -2.016; C 0.424 -0.784 1.804; O 0.660 -1.220 2.807"}}, {"species": "MnH(CO)5⁻", "spin": "doublet", "⟨S²⟩_in_ωB97M-V": 0.76, "starts_relaxed": {"by the learned potential": 19, "by DFT": 4}, "in_ωB97X-D3(BJ)": {"parts": [{"part": "Mn", "count": 1, "Hirshfeld_charge_e": -0.15, "Hirshfeld_spin": 0.34}, {"part": "H", "count": 1, "distances_Å": {"Mn–H": 1.583}, "Hirshfeld_charge_e": -0.07, "Hirshfeld_spin": 0.0}, {"part": "CO", "count": 2, "distances_Å": {"Mn–C": 1.813}, "Hirshfeld_charge_e": -0.14, "Hirshfeld_spin": 0.09}, {"part": "CO", "count": 1, "distances_Å": {"Mn–C": 2.332}, "Hirshfeld_charge_e": -0.21, "Hirshfeld_spin": 0.45}, {"part": "CO", "count": 1, "distances_Å": {"Mn–C": 1.783}, "Hirshfeld_charge_e": -0.16, "Hirshfeld_spin": 0.01}, {"part": "CO", "count": 1, "distances_Å": {"Mn–C": 1.812}, "Hirshfeld_charge_e": -0.14, "Hirshfeld_spin": 0.04}], "angles_degrees": {"C–Mn–C": [83, 91, 95, 96, 101, 154, 174], "C–Mn–H": [78, 84, 89, 175]}, "zero_point_energy_eV": 1.315, "atoms_Å": "Mn 0.000 0.000 0.000; H -0.509 0.537 -1.399; C -0.490 1.695 0.417; O -0.801 2.790 0.599; C -2.256 -0.450 0.382; O -3.118 -0.247 -0.367; C 1.670 0.412 -0.469; O 2.746 0.685 -0.789; C -0.083 -1.531 -0.967; O -0.142 -2.455 -1.654; C 0.445 -0.645 1.634; O 0.759 -1.050 2.667"}}], "notes_on_the_results": {"doubts": ["ωB97M-V lies 0.63 eV outside the other functionals' range for e⁻ + MnH(CO)5 → MnH(CO)4⁺ + CO + 2 e⁻ (and over 0.3 eV for the adiabatic ionisation energy, the anion's vertical detachment energy and 3 more thresholds), so the main value is unsure. In smaller compounds of transition metals where it did so, CCSD(T) usually lay towards the others.", "The double hybrid lies 1.11 eV outside the other functionals' range for e⁻ + MnH(CO)5 → Mn(CO)5⁻ + H (and over 0.6 eV for the vertical ionisation energy and the adiabatic ionisation energy). Either side may be wrong, as where one determinant describes a species badly.", "The methods disagree on the spin of MnH(CO)4⁺: the doublet is lower in r²SCAN-D4, by up to 0.24 eV. The relaxed MnH(CO)4⁺ is taken as the quartet in every method."]}, "run_times": ["ωB97X-D3(BJ) relaxations of a neutral species, with its vibrations, and its single points in four functionals and with spin–orbit coupling, and its ions at that structure, its Hartree–Fock orbitals and its dipole in small fields, in PySCF, 3 runs (10 to 12 atoms): 1,229 to 3,378 s each on 8 vCPUs (AMD EPYC).", "search over the ions' shapes, conformers and spins, with the learned potential OrbMol-v2, 3 runs (10 to 12 atoms): 56 to 71 s each on 4 vCPUs (AMD EPYC).", "ωB97X-D3(BJ) relaxations of a cation, with its vibrations, and its single points in four functionals and with spin–orbit coupling, in PySCF, 3 runs (10 to 12 atoms): 2,006 to 4,810 s each on 8 vCPUs (AMD EPYC, Intel Xeon).", "ωB97X-D3(BJ) relaxations of an anion, with its vibrations, and its single points in four functionals and with spin–orbit coupling, in PySCF, 3 runs (10 to 12 atoms): 2,311 to 4,058 s each on 8 vCPUs (AMD EPYC).", "ωB97X-D3(BJ) relaxations of an anion, in PySCF (12 atoms): 783 s on 16 vCPUs (AMD EPYC).", "ωB97X-D3(BJ) relaxations of a neutral species, with its vibrations, and its single points in four functionals and with spin–orbit coupling, and its ions at that structure, its Hartree–Fock orbitals and its dipole in small fields, in PySCF, 2 runs (1 to 2 atoms): 6 to 21 s each on 4 vCPUs (AMD EPYC).", "ωB97X-D3(BJ) relaxations of a cation, with its vibrations, and its single points in four functionals and with spin–orbit coupling, in PySCF, 2 runs (1 to 2 atoms): 4 to 26 s each on 4 vCPUs (AMD EPYC).", "ωB97X-D3(BJ) relaxations of an anion, with its vibrations, and its single points in four functionals and with spin–orbit coupling, in PySCF (1 atoms): 4 s on 4 vCPUs (AMD EPYC).", "ωB97X-D3(BJ) relaxations of an anion, in PySCF (2 atoms): 14 s on 4 vCPUs (AMD EPYC)."]}